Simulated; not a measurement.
{"formula": "Hf2TiIn", "space_group": "I4/mmm", "property": "magnetic ground state among collinear orders", "method": {"name": "r²SCAN", "program": "dft", "known_error": "On metals with no moment on V to Ni or in an f shell in our tests, it told rightly whether a magnet has a net moment or is an antiferromagnet in 4 of 7, gave moments to 7 of 18 that have no magnetic order, and made weak magnets' moments several times too large. Its competing phases and elements may have used any of our builds. Put on one zero, their energies agreed within 0.13 meV per atom in nine of ten, but about one magnetic run in fifty ended in another state."}, "notes": ["The moments are spins alone, and a site's is that within a sphere whose radius is about 0.4 of its atom's shortest bond.", "The values with spin–orbit coupling rest on a further run, with no atom moved and the spins started along c. All the others leave it out."], "caution": "Some of these results are doubtful; see the notes after them.", "structure": {"cell": {"a": 4.256, "c": 9.094}, "sites": [["Hf", "4d", 0, 0.5, 0.25], ["Ti", "2a", 0, 0, 0], ["In", "2b", 0, 0, 0.5]], "relaxed_in": "r²SCAN", "starting_structure": "a calculated one from the Alexandria database"}, "values": {"magnetic_order": "antiferromagnetic", "kind_of_order_is_decided_in_this_method": true, "net_moment_μB_per_formula_unit": 0.0, "site_moments_μB": {"Hf": [0.12, -0.12], "Ti": [0.72, -0.72]}, "with_spin_orbit": {"sizes_of_spin_moments_μB": {"Ti": 0.7}}, "without_it_on_the_same_k_points": {"sizes_of_spin_moments_μB": {"Ti": 0.7}}, "list_of_orders": [{"order": "the ground state's order (spins opposed in half of the Ti–Ti pairs at 4.25 Å)", "energy_meV_per_magnetic_atom": -16.9}, {"order": "spins opposed in all of the Ti–Ti pairs at 4.25 Å (0.4 μB on Ti)", "energy_meV_per_magnetic_atom": -1.8}, {"order": "no moments", "energy_meV_per_magnetic_atom": 0}]}, "ground_state": {"method": "r²SCAN", "program": "dft", "energy_above_hull_meV_per_atom": 17}, "notes_on_the_results": {"notes": ["By their coarse meshes of k-points, the list's energies can be several meV off.", "Spins are opposed in half of the Ti–Ti pairs at 4.26 Å and in half at 5.45 Å. The spins form alternating (101) layers, 3.9 Å apart. Only some starts reach its moments, and DFT often gives such a metal moments that the real one lacks, so this one's may not be real.", "This is the lowest state found from seven collinear starts. The list's distances and energies, per Ti, are from rougher runs with fewer k-points, on the structure relaxed from parallel spins. With the two compared states relaxed and with the full k-points, this state lies 14.2 meV per Ti below the state without moments.", "In its magnetic order, a distortion strains the crystal by up to 0.4%, which is averaged out in the structure that is given."]}}